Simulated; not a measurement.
{"formula": "Rb3AcPu2S6", "space_group": "C2/m", "property": "magnetic ordering temperature, exchange couplings and magnons", "method": {"name": "r²SCAN+rVV10 fit to collinear orders' energies, with a classical Monte Carlo", "program": "The DFT code and UppASD 6.0.2", "known_error": "Our tests had too few crystals with such spins to give its error."}, "notes": ["These values belong to the calculated collinear order, which may well not be the real one, and another order would have others.", "The couplings are from the energies of collinear orders, with the relaxed crystal held. 16 runs were made, in cells of up to 24 atoms. The k-meshes have 30 to 63 points.", "The Curie–Weiss temperature is much rougher than an ordering temperature, and can have the wrong sign where couplings compete.", "With the same couplings, quantum spins S would have mean-field and Curie–Weiss temperatures (S + 1)/S times as large as these classical ones.", "The remaining notes are on the crystal's structure and ground state.", "A partly filled 5f shell has several states in r²SCAN, and a calculation can end in one that is up to 0.1 eV per atom above the lowest, with another gap and another ranking of the magnetic orders.", "r²SCAN puts the filled 5f levels of plutonium too high and the empty ones too low, so the real gap may be much wider than r²SCAN's.", "r²SCAN+rVV10 can choose the wrong magnetic order, or give one to a crystal that really has none."], "caution": "Some of these results are doubtful; see the notes after them.", "structure": {"cell": {"a": 7.398, "b": 12.727, "c": 7.981, "beta": 108.01}, "sites": [["Rb", "2a", 0, 0, 0], ["Rb", "4g", 0, 0.3355, 0], ["Ac", "2d", 0, 0.5, 0.5], ["Pu", "4h", 0, 0.1668, 0.5], ["S", "4i", 0.2187, 0, 0.6985], ["S", "8j", 0.2403, 0.3257, 0.6994]], "relaxed_in": "r²SCAN+rVV10", "starting_structure": "a calculated one from the Alexandria database"}, "values": {"curie_temperature_K": null}, "ground_state": {"method": "r²SCAN+rVV10", "program": "dft", "energy_above_hull_meV_per_atom": 8, "magnetic_order": "ferromagnetic", "kind_of_order_is_decided_in_this_method": false}, "notes_on_the_results": {"notes": ["Because of the f moments of Pu, none of the figures below is given as a value.", "They are fitted to E = −Σ J e·e over pairs of unit vectors, so a positive J favours parallel spins. There are 7 couplings, out to 8.5 Å, which take in those of longer bonds. Of the couplings, 2 are too small to tell from none, and taken as none. The fit misses the energies by 0.07 meV per spin, where those energies span 5.7 meV per spin. So large a misfit could hide weak couplings that matter, so the results are rough. The spins are Pu 5.0 μB, by the orders' net moments. Spin–orbit coupling is left out, and the functional describes the f moments of Pu badly, so what follows may be far from the truth.", "The chief couplings in meV, each with the first atom's number of such neighbours: Pu–Pu +4.01 (1 at 4.25 Å), +0.38 (2 at 4.26 Å), −0.11 (4 at 7.36 Å), −0.53 (2 at 7.40 Å), +0.69 (1 at 8.48 Å).", "All of one atom's couplings add up to: Pu +3.97 meV.", "Cooled in UppASD, the model ends in a spiral or canted state, 0.89 meV per spin below this order. That gain is 31.1% of the cooled state's energy. In that state the Pu–Pu pairs at 4.26 Å that are parallel in this order have a mean cosine of 0.00, and the Pu–Pu pairs at 7.40 Å that are parallel in this order have a mean cosine of −1.00.", "In a classical Monte Carlo (UppASD) the cooled state orders at 5.5 K, against 22 K in mean field. That state isn't the collinear order that was calculated. In one direction its order has next to no stiffness, since its layers or chains are hardly coupled or since couplings cancel, and a lone layer or chain of such spins never quite orders. So the Monte Carlo's figure is only an estimate: the temperature at which the order spreads across the finite sample that was simulated, or across one of its layers. Whether and where the real crystal orders would depend on its anisotropy and on quantum fluctuations, which are left out. The Curie–Weiss temperature is +15 K for these classical spins.", "The remaining notes are on the crystal's structure and ground state.", "The ground state's moments on plutonium are the spins alone, without the orbital moments that spin–orbit coupling brings. The real moments on plutonium, and their order, may be quite different, or they may vanish.", "The magnetic order is undecided, since the lowest states are too close to rank with confidence.", "The gap depends on the order: in r²SCAN+rVV10 and on the same k-points, another state, with opposed spins and no net moment, has a gap that is 0.19 eV wider."]}, "run_times": {"this_property": ["r²SCAN+rVV10 single point, 16 runs (spin-polarised): from 26 s (12 atoms, 63 k-points) to 25 min (24 atoms, 32 k-points) on 16 vCPUs, summing to 95 min.", "UppASD, classical Heisenberg Monte Carlo temperature scan with the model's ground state (2 spins and 10 couplings per cell, supercells of some thousands of spins): 89 s on 16 vCPUs (AMD EPYC).", "Together these used 26 vCPU-hours."]}}